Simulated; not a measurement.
{"property": "how strain changes a point defect's energies", "host": "fcc Au", "formula": "Au", "defect": "Ni on a site of Au", "symbol": "Ni_Au", "method": "Plane-wave PAW DFT, in a supercell of 108 sites with 6×6×6 k-points, Methfessel–Paxton smearing of 0.2 eV and the defect's own symmetry, at 0 K and without vibrations, dispersion or spin–orbit coupling. It started on that site and was rattled and relaxed, and no other site was searched. PBEsol relaxed the atoms to 0.005 eV/Å without strain, and to 0.01 at each strain of the series. r²SCAN and RPBE each moved the atoms again, without strain. Each method has its own lattice and elastic constants, and its cutoff's middle is 390 eV in PBEsol, 570 eV in r²SCAN and 390 eV in RPBE. Each relaxed cell was searched for lower electronic states of that symmetry. A strained one starts from the unstrained structure and magnetic order, so another form may come lower under strain. Dipoles come from the stress less the perfect supercell's, averaged over the defect's own symmetry.", "known_error": "On about 4×4×4 k-points the main method (PBEsol, or RPBE in Fe, Co and Ni) missed 63 measured volumes of solutes and vacancies in elemental metals by just over 25% of their mean size on average, with every clear sign right, which narrowly fails a mark that was set beforehand. It was worst in iron and for both vacancies that were checked, whose contractions came out about twice the measured ones. No compound was checked. The series' departures from straight lines depend on the k-mesh, and are unsure.", "definitions": "Strain and stress are positive in tension. The conventional cell's a lies along x and its b in the plane of x and y, and tensors are listed as xx, yy, zz, yz, xz and xy. The elastic dipole is minus the formation energy's slope in the strain, with the atoms' chemical potentials fixed. The relaxation volume is that energy's slope in the pressure, where 1 Å³ is 6.24 meV/GPa. It's the crystal's change of volume at a fixed number of sites. An atom's listed neighbours are only its nearest, and may leave out bonds that are over about a tenth longer. Under biaxial strain the crystal is a film on the named plane with a free face, and under uniaxial stress a bar along the named direction with free sides, both by linear elasticity.", "notes": [], "host_crystal": {"space_group": "Fm-3m", "a_b_c_Å": {"PBEsol": [4.083, 4.083, 4.083], "r²SCAN": [4.124, 4.124, 4.124], "RPBE": [4.198, 4.198, 4.198]}, "volume_per_atom_Å3": {"PBEsol": 17.01, "r²SCAN": 17.54, "RPBE": 18.5}, "bulk_modulus_GPa": {"PBEsol": 175, "r²SCAN": 154, "RPBE": 121}, "elastic_constants_in_PBEsol_GPa": {"C11": 193, "C12": 166, "C44": 34}}, "structure_in_PBEsol": {"point_group_within_0.04_Å": "m-3m", "in_words": "One Ni has 12 Au at 2.83 Å, and lies on a site of Au, which in the perfect crystal has 12 neighbours at a mean 2.89 Å.", "nearest_atoms_Å": ["Ni 0.00 0.00 0.00", "Au 2.00 2.00 0.00", "Au 2.00 0.00 2.00", "Au 2.00 0.00 -2.00", "Au -2.00 2.00 0.00", "Au -2.00 -2.00 0.00", "Au 0.00 -2.00 -2.00", "Au -2.00 0.00 2.00", "Au 0.00 2.00 2.00", "Au 0.00 -2.00 2.00", "Au 2.00 -2.00 0.00", "Au -2.00 0.00 -2.00", "Au 0.00 2.00 -2.00"]}, "Bader_charges_and_volumes_in_PBEsol": "Ni +0.34 e and 11.7 Å³", "elastic_dipole_eV": {"PBEsol": [-6.5, -6.5, -6.5, 0.0, 0.0, 0.0], "r²SCAN": [-6.1, -6.1, -6.1, 0.0, 0.0, 0.0], "RPBE": [-5.0, -5.0, -5.0, 0.0, 0.0, 0.0]}, "relaxation_volume_Å3": {"PBEsol": -6.0, "r²SCAN": -6.4, "RPBE": -6.6}, "slopes_of_the_formation_energy": {"meV_per_%_of_biaxial_strain": {"(1 1 1)": {"PBEsol": 41, "r²SCAN": 33, "RPBE": 29}}, "meV_per_%_of_strain_under_uniaxial_stress": {"[1 0 0]": {"PBEsol": 5, "r²SCAN": 4, "RPBE": 4}}}, "agreement_of_the_methods": "Each of the defect's volumes and slopes has 3 methods. Of the 2 that aren't close to zero, they agree on every sign, and their range is a median 19% of the largest size.", "series_in_PBEsol": {"hydrostatic_pressure": {"volume_change_%": [-1.5, 0.0, 1.5], "pressure_GPa": [2.75, 0.0, -2.5], "defect": {"change_in_formation_energy_meV": [-102, 0, 94], "mean_distance_from_Ni_to_its_12_nearest_Au_Å": [2.812, 2.826, 2.84]}}, "biaxial_strain_on_(1 1 1)": {"strain_%": [-2.0, -1.0, 0.0, 1.0, 2.0], "stress_GPa": [-4.1, -1.83, 0.0, 1.45, 2.59], "volume_change_per_unit_strain": 0.62, "defect": {"change_in_formation_energy_meV": [-99, -43, 0, 40, 71], "mean_distance_from_Ni_to_its_12_nearest_Au_Å": [2.815, 2.82, 2.826, 2.831, 2.836]}}, "uniaxial_stress_along_[1 0 0]": {"strain_%": [-1.0, 0.0, 1.0], "stress_GPa": [-0.35, 0.0, 0.42], "volume_change_per_unit_strain": 0.07, "defect": {"change_in_formation_energy_meV": [-4, 0, 5], "mean_distance_from_Ni_to_its_12_nearest_Au_Å": [2.825, 2.826, 2.827]}}}, "run_times": ["PBEsol relaxation, in the DFT code (108 atoms): 94 s on 32 vCPUs (AMD EPYC 9755).", "PBEsol relaxation and search for lower states of the perfect supercell, in the DFT code (108 atoms): 96 s on 32 vCPUs (Intel Xeon).", "PBEsol relaxation and search for lower states, in the DFT code (108 atoms): 239 s on 32 vCPUs (Intel Xeon).", "PBEsol relaxations and searches for lower states under strain of the perfect supercell, in the DFT code, 3 runs (108 atoms): 174 to 736 s each on 32 vCPUs (AMD EPYC).", "PBEsol relaxations and searches for lower states under strain, in the DFT code, 3 runs (108 atoms): 329 to 2,531 s each on 32 vCPUs (AMD EPYC, AMD EPYC 9755, Intel Xeon).", "r²SCAN relaxation and search for lower states of the perfect supercell, in the DFT code (108 atoms): 191 s on 32 vCPUs (Intel Xeon).", "r²SCAN relaxation and search for lower states, in the DFT code (108 atoms): 791 s on 32 vCPUs (AMD EPYC 9755).", "RPBE relaxation and search for lower states of the perfect supercell, in the DFT code (108 atoms): 80 s on 32 vCPUs (AMD EPYC).", "RPBE relaxation and search for lower states, in the DFT code (108 atoms): 185 s on 32 vCPUs (AMD EPYC)."]}